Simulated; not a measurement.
{"fragment": "Ta(CH3C(CH2)(CH3)N)(N(CH3)2)3", "formula": "TaC10H26N4", "face": "Al₃Ta(110)", "about": "Part of a network of reactions for the thermal atomic layer deposition of Al3Ta on itself. The slab was cut from the crystal at rev-vdW-DF2's lattice (a = 3.846, c = 8.550 Å), and is 8.1 Å thick, with its lowest 57% of atoms held and Al outermost. In rev-vdW-DF2 it had the lowest surface energy of 23 endings of 9 low-index faces that aren't polar, each in its smallest cell, at chemical potentials midway between those of the film's equilibria with its two neighbouring solids. In rev-vdW-DF2's tests of this slab with Cl, CO and an adatom, a finer k-mesh than the energies' moved an energy of adsorption by up to 0.01 eV (0.7%), a wider cell (where the site was the same) by 0.01 eV (0.6%), and more held layers by 0.04 eV (2.3%), where the percentages are of those energies' mean size.", "method": "Plane-wave PAW DFT. rev-vdW-DF2 made the structures and vibrations, from starts that learned potentials proposed, and r²SCAN+rVV10, optB88-vdW and RPBE are single points on those structures. optB88-vdW is close kin to rev-vdW-DF2, so their agreement shows little, and RPBE has no dispersion, so it binds large fragments too weakly. A star marks what is adsorbed. Each fragment is alone in its cell on a clean face, where a film that grows is crowded and rough. Energies are electronic, with no zero-point energy unless they say so. The slab is Al88Ta24, with its lowest 64 atoms held, in a cell of 1.86 nm² by 27.5 Å, with a dipole correction. Its k-mesh is 2×2 shifted for structures and 3×3 shifted for energies, which are extrapolated from a Gaussian smearing of 0.2 eV. Each energy had a search for lower electronic states. rev-vdW-DF2's also tested for a magnet, and the other methods have spin only where it found one. Free molecules and solids were relaxed in rev-vdW-DF2 too, in cells and meshes of their own, and each method has one cutoff for them and the slab. Atoms count as bonded within 1.22 times the sum of their covalent radii plus 0.1 Å, and hollows of different stacking aren't told apart. Wavenumbers are with the slab held still, so by the reduced mass the stretch of a bond to one of its atoms is too low, by up to about half where that atom is much the lighter.", "search": "The learned potential PET-MAD relaxed 112 starts, which were made by docking it at random sites. It then tried 96 changes to the lowest. Another learned potential relaxed 144 more starts. DFT relaxed 2 of the proposed structures.", "known_errors": ["Against 9 binding energies of H, O and small molecules on Ru, Rh and Ir, derived from measurements, the mean absolute error was 0.33 eV (29% of the mean size) in rev-vdW-DF2, 0.49 (43%) in r²SCAN+rVV10, 0.33 (29%) in optB88-vdW and 0.29 (25%) in RPBE. In rev-vdW-DF2, all of them were too strong. RPBE's error is mostly that of NH₃ and two alkanes, which it binds too weakly or not at all. In rev-vdW-DF2, 7 differences between them of over 0.2 eV (0.61 on average) were 25% off, and 100% had the right sign. So rev-vdW-DF2 missed our pass mark (0.2 eV and 25%, with differences under 50% off and 85% right in sign). Trends between faces are barely tested. No measured case had a halogen, a precursor or a large ligand, or was on Mo or a compound.", "In all 26 whole reactions that were checked against tabulated enthalpies (of metal halides, carbonyls and RuO₄), all four methods put the way from the gaseous precursor to the film too far uphill, by a mean 1.6 to 1.9 eV a molecule (47% to 57% of the mean size). Their spread doesn't show this error, and how it's shared among the steps is unknown.", "A random 75 early fragments were searched again, about three times as hard and from another seed. In rev-vdW-DF2 that found a state over 0.1 eV lower (3% of a mean formation energy) in 6 of them, by at most 0.8 eV. The larger ones among them had had about 50 to 65 starts on PET-MAD, where later ones have 112."], "first_starts_that_became_something_else_on_PET-MAD": {"Ta(CH3C(CH2)(CH3)N)(N(CH3)2)2* + N(CH3)2*": 15, "Ta(cyclo[C(CH3)2CH2N])(N(CH3)2)3*": 5, "Ta((CH3)3CN)(CH3NCH2)(N(CH3)2)2*": 2, "Ta(N(CH3)2)3N* + CH3C(CH2)CH3*": 1, "others": 2}, "formation_energy_eV": {"reaction": "Ta(solid) + 10 CH4(g) + 4 NH3(g) → Ta(CH3C(CH2)(CH3)N)(N(CH3)2)3* + 13 H2(g)", "rev-vdW-DF2": 5.29, "r²SCAN+rVV10": 6.23, "optB88-vdW": 4.76, "RPBE": 10.33, "range": "5.57 eV, 84% of their mean size (1.47 eV without RPBE)", "signs": "agree"}, "in_rev-vdW-DF2": {"bonded": "Ta to 4 Al and 1 Ta; C to 1 Al; N to 1 Al (×3)", "bonds_to_the_slab_Å": {"Ta1–Al(s)": [2.87, 3.03, 3.12, 3.39], "Ta1–Ta(s)": [2.99], "C2–Al(s)": [2.02], "N14–Al(s)": [2.04], "N19–Al(s)": [1.98], "N28–Al(s)": [1.96]}, "own_bonds_Å": {"C2–C5": 1.54, "C5–C6": 1.54, "C5–C10": 1.54, "Ta1–N14": 1.9, "C5–N14": 1.5, "Ta1–N19": 2.34, "C15–N19": 1.48, "N19–C20": 1.47, "Ta1–N28": 2.3, "C24–N28": 1.47, "N28–C29": 1.48, "Ta1–N37": 2.04, "C33–N37": 1.46, "N37–C38": 1.45}, "bader_charge_e": -2.07, "bader_charges_e": {"Ta1": 1.8, "C2": -0.61, "C5": 0.34, "C6": 0.03, "C10": 0.01, "N14": -1.43, "C15": 0.3, "N19": -1.35, "C20": 0.29, "C24": 0.3, "N28": -1.35, "C29": 0.31, "C33": 0.32, "N37": -1.13, "C38": 0.34}, "work_function_eV": {"clean": 4.01, "with_it": 3.46}, "d_band_centre_of_the_bonded_atoms_when_clean_eV": 0.47, "largest_move_of_a_slab_atom_Å": 0.25, "structure_Å": "Ta1 0.00 0.00 1.82; C2 -4.07 1.03 2.24; H3 -3.71 2.05 2.47; H4 -5.06 0.95 2.73; C5 -3.13 -0.02 2.88; C6 -2.78 0.38 4.33; H7 -2.16 -0.39 4.81; H8 -2.25 1.34 4.37; H9 -3.71 0.48 4.91; C10 -3.89 -1.35 2.97; H11 -3.35 -2.10 3.56; H12 -4.10 -1.77 1.97; H13 -4.86 -1.18 3.46; N14 -1.88 -0.14 2.06; C15 1.38 2.87 2.74; H16 1.35 2.69 3.83; H17 2.30 2.42 2.33; H18 1.44 3.96 2.57; N19 0.18 2.32 2.08; C20 -0.98 3.02 2.66; H21 -1.02 2.87 3.75; H22 -0.90 4.12 2.50; H23 -1.91 2.67 2.21; C24 1.40 -2.78 2.64; H25 1.44 -2.55 3.71; H26 2.28 -2.34 2.15; H27 1.46 -3.89 2.54; N28 0.15 -2.29 2.04; C29 -0.96 -3.00 2.71; H30 -1.06 -2.69 3.77; H31 -0.77 -4.09 2.69; H32 -1.91 -2.81 2.20; C33 0.86 0.21 4.61; H34 -0.21 0.46 4.56; H35 0.95 -0.71 5.22; H36 1.37 1.02 5.16; N37 1.42 0.02 3.28; C38 2.86 -0.13 3.35; H39 3.34 0.80 3.71; H40 3.29 -0.36 2.37; H41 3.16 -0.94 4.05; Ta(s) 0.25 0.06 -1.16; Al(s) 0.43 2.59 0.14; Al(s) 0.04 -2.49 0.10; Al(s) 2.67 0.90 -0.06; Al(s) -2.21 -0.70 0.13; Al(s) -4.34 0.98 0.24"}, "doubts": ["Some of these results are doubtful; see the notes after them."], "notes_on_the_results": {"doubts": ["In DFT 1 of its 2 starts didn't stay whole, and the lowest of those became Ta(CH3C(CH2)(CH3)N)(N(CH3)2)2* + N(CH3)2*, so this minimum may be a high and short-lived one, whose energy is no guide to how strongly the face binds it."]}, "run_times": ["a search for a fragment's poses with the learned potential PET-MAD (153 atoms): 2,507 s on 16 vCPUs (Intel Xeon).", "relaxations with a learned potential, and not DFT (153 atoms): 28 s on one shared H100.", "rev-vdW-DF2 relaxation of a slab, 3 runs (112 to 153 atoms): 74 to 617 s each on 16 vCPUs (AMD EPYC, Intel Xeon).", "rev-vdW-DF2 single point on a slab, with a search for lower electronic states, 2 runs (112 atoms): 42 to 577 s each on 16 vCPUs (AMD EPYC).", "r²SCAN+rVV10 single point on a slab, with a search for lower electronic states, 2 runs (112 to 153 atoms): 257 to 428 s each on 16 vCPUs (AMD EPYC, Intel Xeon).", "optB88-vdW single point on a slab, with a search for lower electronic states, 2 runs (112 to 153 atoms): 103 to 185 s each on 16 vCPUs (AMD EPYC).", "RPBE single point on a slab, with a search for lower electronic states, 2 runs (112 to 153 atoms): 89 to 112 s each on 16 vCPUs (AMD EPYC, Intel Xeon).", "a run of the DFT code that needed more memory (153 atoms): 328 s on 16 vCPUs (Intel Xeon).", "rev-vdW-DF2 single point on a slab, with a search for lower electronic states (153 atoms): 932 s on 32 vCPUs (Intel Xeon).", "rev-vdW-DF2 force constants of an adsorbate by finite differences in the DFT code, 7 runs (153 atoms): 1,115 to 3,801 s each on 16 vCPUs (AMD EPYC, Intel Xeon)."]}